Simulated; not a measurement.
{"formula": "Ag", "space_group": "Fm-3m", "property": "relaxed structure and ground state", "method": {"name": "vdW-DF3-opt2", "program": "VASP 6.6.1", "in_general": "The crystal is relaxed with density functional theory in VASP, a plane-wave PAW code, using vdW-DF3-opt2, a nonlocal van der Waals functional, with spin. DFT starts from a learned potential's guess (PET-MAD or PET-OMat) where that lies near the starting structure, and from the starting structure too where the guess goes far. A few collinear magnetic orders are tried wherever a moment survives, and the relaxation keeps the starting symmetry unless such an order lowers it. All this is at 0 K, for perfectly ordered crystals, without zero-point energy, spin–orbit coupling or a Hubbard U. VASP gives the energies, forces and stresses, and our own optimiser moves the atoms and the cell, with the stress corrected for the finite cutoff."}, "structure": {"cell": {"a": 4.096}, "sites": [["Ag", "4a", 0, 0, 0]], "relaxed_in": "vdW-DF3-opt2", "starting_structure": "a measured one from the Crystallography Open Database", "before_relaxation": {"space_group": "Fm-3m", "cell": {"a": 4.086}, "sites": [["Ag", "4a", 0, 0, 0]]}}, "values": {"volume_Å3_per_atom": 17.17, "density_g_per_cm3": 10.43, "formation_energy_eV_per_atom": 0.0, "band_gap_eV": 0.0, "magnetic_order": "none"}, "measured": ["Measured at 293 K: a = 4.086 Å (Suh et al., Journal of Materials Science, 1988; COD 9013045). The relaxed volume is 0.7% larger."], "notes_on_the_results": {"notes": ["Relaxed Ag: space group Fm-3m, 1 atom in the primitive cell, 17.17 Å³ per atom, 10.43 g/cm³", "Neighbours: Ag has 12 Ag at 2.90 Å [cuboctahedron].", "Formation energy: 0.000 eV per atom, from fcc Ag (space group Fm-3m).", "Magnetism: no moments. No lower state came from starting with parallel spins.", "Band gap (vdW-DF3-opt2): none, so it is a metal. The density of states at the Fermi level, averaged over about 0.1 eV, is 0.27 per eV per atom."]}, "run_times": {"this_calculation": ["VASP, vdW-DF3-opt2 single point, 3 runs (1 atom, light settings): from 12 s (13×13×13 k-mesh, spin-polarised) to 13 s (7×7×7 k-mesh, spin-polarised) on 16 vCPUs, summing to 37 s.", "The learned potential PET-OMat, finite-difference Hessian to precondition DFT's relaxation, 2 runs (1 atom): 9 to 11 s each on 4 vCPUs (AMD EPYC).", "VASP, vdW-DF3-opt2 relaxation, 2 runs (1 atom, 3 steps): 33 s (18×18×18 k-mesh) and 48 s (14×14×14 k-mesh) on 16 vCPUs (AMD EPYC).", "VASP, vdW-DF3-opt2 single point with band energies (1 atom, 14×14×14 k-mesh, bands at 199 k-points): 23 s on 16 vCPUs (Intel Xeon).", "Together these used 39 vCPU-minutes."]}}